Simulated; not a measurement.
{"formula": "HfAg2Zn3", "space_group": "P4/mmm", "property": "orbital make-up of the electronic states", "method": {"name": "r²SCAN, with Löwdin's projections of the states", "program": "our DFT code", "known_error": "In our tests on 61 crystals, our DFT code and VASP agreed within 0.05 eV on a centre and 1 point on a share nine times in ten, but another choice of orbitals often changes a share by 10 to 60% of itself, and typically moves a centre by 0.1 eV, or by 0.3 for an early metal's d and 0.7 for a metal's p."}, "notes": ["Our DFT code projects the states on free atoms' orbitals, made orthogonal by Löwdin's method, and our own script averages over energy, so counts and shares are approximate.", "A shell's centre is the mean energy of the middle 80% of its filled states, over all its element's atoms, and its marks are the means around their 10% and 90% points. Its count includes its share of the bonds, so a formally empty shell has one too.", "In our tests against measurement (in arXiv:1505.05245 and arXiv:2007.11150), r²SCAN put the d states of Zn and Cd 1.6 to 3.2 eV too high.", "Energies are from the Fermi level, and states are counted down to −12 eV, or −17 for Hf 5d and Zn 3d. A shell may have gaps between its marks, so its centre is a mean and needn't be a level. Weight in a distant band can pull a mark far out, and the centre too.", "Densities of states are of both spins, and are converged to about 5%, except beside narrow peaks and in dips. Those at the Fermi level are averaged over about 0.1 eV, so beside a steep edge they take in its tail.", "These states are calculated without spin–orbit coupling, which would split Hf 5d."], "caution": "Some of these results are doubtful; see the notes after them.", "structure": {"cell": {"a": 3.04, "c": 10.552}, "sites": [["Hf", "1a", 0, 0, 0], ["Ag", "2g", 0, 0, 0.3399], ["Zn", "1d", 0.5, 0.5, 0.5], ["Zn", "2h", 0.5, 0.5, 0.1813]], "relaxed_in": "r²SCAN", "starting_structure": "a calculated one from the Alexandria database"}, "values": {"filled_shells": {"Hf 5d": {"electrons_per_atom": 3.6, "centre_eV": -1.84, "lower_mark_eV": -5.4, "upper_mark_eV": -0.3}, "Ag 4d": {"electrons_per_atom": 9.9, "centre_eV": -5.34, "lower_mark_eV": -6.9, "upper_mark_eV": -4.3}, "Zn 3d": {"electrons_per_atom": 10.0, "centre_eV": -7.6, "lower_mark_eV": -8.0, "upper_mark_eV": -6.9}}, "states_at_the_fermi_level_per_eV_per_atom": 0.37, "mean_states_per_eV_per_atom_in_ranges_from_the_fermi_level": {"−1.5 to 0 eV": 0.43, "−0.3 to 0 eV": 0.4, "0 to 0.3 eV": 0.36, "0 to 1.5 eV": 0.29}, "shares_at_the_fermi_level_percent": {"Hf 5d": 49, "Ag 4d": 3, "Zn 3d": 1, "the rest": 46}, "states_at_the_fermi_level_per_eV_per_atom_of_its_element": {"Hf 5d": 1.08, "Ag 4d": 0.036, "Zn 3d": 0.01}}, "ground_state": {"method": "r²SCAN", "program": "our DFT code", "energy_above_hull_meV_per_atom": 61, "magnetic_order": "none"}, "notes_on_the_results": {"notes": ["Within 1.5 eV of the Fermi level the density of states, per eV and atom and averaged over about 0.1 eV, is highest (0.48) at −0.40 eV. It stays above half of that from −2.48 to +1.03 eV, which reaches beyond those 1.5 eV. Within 1.5 eV of the Fermi level it is lowest (0.20) at the upper end of that range.", "The rest of the states lies in shells that aren't named, such as most elements' outer s, or in no orbital, as between the atoms. At the Fermi level it is so large that the named shells are a poor description. Most metals' empty p shells aren't projected on, so their neighbours' counts and shares take in part of that weight."]}, "run_times": {"this_property": ["Our DFT code, r²SCAN single point with density of states (6 atoms, 576 k-points, 3,388-point k-mesh for the density of states): 68 s on 4 vCPUs (Intel Xeon)."]}}